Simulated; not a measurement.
{"formula": "YbAs", "space_group": "Fm-3m", "property": "the elastic constants, and the bulk, shear and Young's moduli", "method": {"name": "small strains, starting from the crystal as relaxed in r²SCAN", "program": "our DFT code", "run_in": "r²SCAN", "as_run": ["Our DFT code strained the relaxed crystal, in r²SCAN."], "in_general": "The cell is strained slightly along each independent direction, its atoms are relaxed, and the elastic constants are read from the stresses, in the ground state's own method and magnetic order. The moduli are Hill's means for a dense polycrystal at 0 K. They say how a perfect crystal gives at first, and nothing of when it yields or breaks. Our DFT code, VASP or ABINIT gives the forces and stresses, and our own scripts fit the constants to them. Outside our DFT code they also relax the atoms, and they correct VASP's stress for its cutoff."}, "notes": ["Our DFT code strained the relaxed crystal, in r²SCAN."], "caution": "Some of these results are doubtful; see the notes after them.", "values": {"bulk_modulus_in_GPa": null, "shear_modulus_in_GPa": null, "Young's_modulus_in_GPa": null}, "structure": {"cell": {"a": 5.777}, "sites": [["Yb", "4a", 0, 0, 0], ["As", "4b", 0.5, 0.5, 0.5]], "relaxed_in": "r²SCAN", "starting_structure": "a measured one from the Crystallography Open Database"}, "notes_on_the_results": {"notes": ["Stiffness: no reliable result. The energy jumps in a strained cell, as it does where the electrons end in another state, so the stresses give no reliable elastic constants.", "A linear fit to the stresses all the same gives, in GPa, C₁₁ = 160, C₁₂ = 20.9, C₄₄ = 13.8 (atoms relaxed under strains of about 2%, averaged over magnetic domains). Hill's mean of those gives a bulk modulus of 67.1 GPa and a shear modulus of 28.1 GPa. These numbers may be far off, and don't count as results."]}, "run_times": {"this_calculation": ["Our DFT code, r²SCAN relaxation in a fixed cell for the elastic constants, 5 runs (4 atoms, 4,212 k-points, spin-polarised, 1 step): 65 s to 7.3 min each on 16 vCPUs (AMD EPYC), summing to 20 min.", "Our DFT code, r²SCAN relaxation in a fixed cell for the elastic constants, with its SCF unconverged (4 atoms, 4,212 k-points, spin-polarised): 5.0 min on 16 vCPUs (AMD EPYC).", "Together these used 6.7 vCPU-hours."]}}